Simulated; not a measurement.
{"formula": "Mg2RuO4", "space_group": "P4_122", "property": "surface energy and band edges", "of": {"face": "(1 0 0)", "terminations": ["half a plane of O, with 2 Mg at 0.21 Å beneath it as cut", "half a plane of O, with 2 Mg at 1.21 Å beneath it as cut"]}, "method": {"name": "r²SCAN on a slab, with HSE06 for the band edges that are marked so", "program": "dft", "known_error": "Magnets with a gap are untested, and on ten faces of other crystals ionisation energies were on average 0.8 eV too low in r²SCAN and 0.4 eV off in HSE06, and up to 1.7 and 1.1 too low."}, "notes": ["Those differ slightly, which adds to the error of any difference between the runs, and can by itself fail a check.", "The slab was started in the crystal's magnetic order, and no other was tried at the face.", "The band edges are the crystal's own, and leave out the face's states in the gap, which either side may hold.", "The moments are sizes, for each element's outermost atoms, however deep those lie. Each is within a sphere whose radius is about 0.4 of its atom's shortest bond, so a change in that bond at the face changes the value by that alone.", "The cut leaves half of one plane on each side, and a face that ends in a whole plane can have very different values.", "The cut breaks 17.8 Mg–O (1.97 to 2.09 Å) and 2.0 Ru–O (1.98 Å) bonds per nm², for the two new faces together.", "The slab's two sides differ, so its energy and stress are their means, and any pair of numbers is in the order of the terminations.", "The slab's atoms weren't shaken in DFT, so any distortion that orders the orbitals at the face may have been missed. In our tests with a U on six faces whose ions have a choice of orbitals, shaking lowered two surface energies, by 12 and 23%.", "The slab is bare and stoichiometric. A learned potential (PET-OMat) chose its cut and starting positions, from which r²SCAN relaxed it, with its middle held. A reconstruction may have been missed.", "The remaining notes are on the crystal's structure and ground state.", "r²SCAN can choose the wrong magnetic order, or give one to a crystal that really has none."], "caution": "Some of these results are doubtful; see the notes after them.", "structure": {"cell": {"a": 6.006, "c": 8.396}, "sites": [["Mg", "4a", 0, 0.2555, 0], ["Mg", "4c", 0.2374, 0.2374, 0.375], ["Ru", "4b", 0.5, 0.2623, 0], ["O", "8d", 0.0352, 0.2616, 0.7546], ["O", "8d", 0.2539, 0.4932, 0.993]], "relaxed_in": "r²SCAN", "starting_structure": "a calculated one from the Alexandria database", "slab": {"atoms": 168, "thickness_A": 18.0, "surface_cell": {"a": 8.4, "b": 12.01, "gamma": 90.0}}}, "values": {"mean_surface_energy_J_per_m2": 1.75, "ionisation_energy_eV": [3.69, 4.96], "electron_affinity_eV": [3.14, 4.41], "ionisation_energy_hse06_eV": [4.33, 5.65], "electron_affinity_hse06_eV": [3.21, 4.53], "filled_surface_states_above_valence_top_eV": 0.23, "mean_tensile_surface_stress_averaged_over_directions_N_per_m": 0.6, "outer_atoms_move_out_from_slab_middle_A": [{"O": -0.33}, {"O": 0.08}], "moment_within_spheres_of_topmost_atoms_μB": [{"Ru": 1.35}, {"Ru": 1.03}], "their_moment_within_spheres_in_the_crystal_μB": [{"Ru": 1.22}, {"Ru": 1.22}]}, "ground_state": {"method": "r²SCAN", "program": "dft", "energy_above_hull_meV_per_atom": 35, "magnetic_order": "antiferromagnetic"}, "notes_on_the_results": {"notes": ["Relaxing forms new Mg–O bonds of 2.02 Å in place of severed ones.", "It moves O atoms by up to 1.6 Å, so the values are of a face that has rearranged, and may no longer end as it was cut.", "The remaining notes are on the crystal's structure and ground state.", "Without a U, the gap in r²SCAN of a compound with moments on an open d shell can be several times too narrow.", "The ground state leaves out spin–orbit coupling, which is strong on Ru, and can change or remove the moments, and with them the order and any gap."]}, "run_times": {"this_property": ["The learned potential PET-OMat, first guess at the structure, which DFT may not use (56 atoms): 16 s on 4 vCPUs (AMD EPYC).", "The learned potential PET-OMat, screening and relaxations of candidate slabs, 6 runs: from 8 s (at most 96 atoms) to 8.7 min (at most 200 atoms, 7 faces) on 16 vCPUs (AMD EPYC), summing to 16 min.", "r²SCAN single point, 22 runs (spin-polarised): from 82 s (112 atoms, 4 k-points, cell with vacuum) to 74 min (168 atoms, 12 k-points, cell with vacuum) on 16 vCPUs (Intel Xeon), summing to 5.3 h.", "r²SCAN single point, 4 runs (168 atoms, spin-polarised, cell with vacuum): from 23 min to 78 min (both of those: 35 k-points) on 32 vCPUs (Intel Xeon), summing to 2.9 h.", "r²SCAN single point, 5 runs (spin-polarised): from 39 s (56 atoms, 80 k-points) to 7.9 min (112 atoms, 16 k-points, cell with vacuum) on 16 vCPUs, summing to 15 min.", "r²SCAN single point (112 atoms, 49 k-points, spin-polarised, cell with vacuum): 7.4 min on 32 vCPUs (AMD EPYC).", "r²SCAN relaxation in a fixed cell, 2 runs (112 atoms, 9 k-points, spin-polarised, cell with vacuum): 5.7 min (7 steps) and 9.5 min (10 steps) on 16 vCPUs (AMD EPYC).", "r²SCAN relaxation in a fixed cell (112 atoms, 9 k-points, spin-polarised, cell with vacuum, 10 steps): 17 s on one H100 GPU.", "r²SCAN relaxation in a fixed cell (112 atoms, 25 k-points, spin-polarised, cell with vacuum, 3 steps): 98 min on 16 vCPUs (AMD EPYC).", "r²SCAN relaxation in a fixed cell (168 atoms, 25 k-points, spin-polarised, cell with vacuum, 10 steps): 31 min on 32 vCPUs (Intel Xeon).", "r²SCAN relaxation in a fixed cell, 9 runs (spin-polarised, cell with vacuum): from 4.8 min (112 atoms, 9 k-points, 7 steps) to 27 min (168 atoms, 25 k-points, 8 steps) on 16 vCPUs, summing to 1.7 h.", "r²SCAN single point with band energies (168 atoms, 49 k-points, bands at 20 k-points, spin-polarised, cell with vacuum): 26 min on 32 vCPUs (Intel Xeon).", "r²SCAN single point with band energies, 6 runs (spin-polarised): from 22 s (56 atoms, 36 k-points, bands at 1 k-point) to 22 min (168 atoms, 12 k-points, bands at 17 k-points, cell with vacuum) on 16 vCPUs, summing to 74 min.", "HSE06 single point with band energies (56 atoms, 8 k-points, bands at 4 k-points, spin-polarised): 1.9 min on 32 vCPUs (Intel Xeon).", "HSE06 single point, 2 runs (112 atoms, 9 k-points, spin-polarised, cell with vacuum): 25 to 41 min each on 32 vCPUs (Intel Xeon).", "HSE06 single point, 4 runs (112 atoms, 4 k-points, spin-polarised, cell with vacuum): 10 to 27 min each on 16 vCPUs (Intel Xeon), summing to 84 min.", "Together these used 356 vCPU-hours and 17 s of an H100.", "These runs were for 6 cuts of its faces together."]}}